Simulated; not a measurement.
{"formula": "Ce3Tl5", "space_group": "Cmcm", "property": "relaxed structure and formation energy", "method": {"name": "r²SCAN", "program": "our DFT code", "known_error": "On alloys and other crystals with few anions or none in our tests, it missed measured formation enthalpies by 0.05 eV per atom and volumes by 1.5% on average."}, "notes": ["A learned potential took the relaxation's first steps, and DFT finished it. No distortion of lower symmetry was looked for, except any that an order of spins or orbitals brings, so the crystal may be unstable against one.", "The values with spin–orbit coupling rest on a further run, with no atom moved and the spins started along c. All the others leave it out. In our tests on six compounds, our DFT code and VASP differed by 0.01 eV per atom on average in the coupling's effect on the formation energy.", "The hull is built from a list of measured and predicted phases of these elements, in the same method. Most of those were relaxed by a learned potential and then loosely by DFT, which in a few left the potential's cell as it was.", "Without spin–orbit coupling, which lowers free atoms of Tl, Pb, Bi and Po, the cohesive energy is too high.", "The states at the Fermi level are averaged over about 0.1 eV.", "A label such as Ce1 counts that element's sites, in the structure's order.", "The formation energy is relative to fcc Ce and hcp Tl.", "Our list of phases has no other structure of this formula, so none was compared.", "r²SCAN leaves the 4f electron of trivalent Ce at the Fermi level, which can make an insulator a metal. A partly filled 4f shell has several states in r²SCAN, and a calculation can end in one that is up to 0.1 eV per atom above the lowest.", "r²SCAN can give a metal moments that are too large, or that the real one lacks, and can choose the wrong order.", "The moment on Ce is the spin alone, without the orbital moment, which opposes the spin and is usually larger."], "caution": "Some of these results are doubtful; see the notes after them.", "values": {"formation_energy_eV_per_atom": -0.446, "energy_above_hull_meV_per_atom": 0, "cohesive_energy_eV_per_atom": 3.24, "band_gap_eV": 0.0, "states_at_fermi_level_per_eV_per_atom": 0.7, "unenhanced_sommerfeld_coefficient_mJ_per_K2_per_mol_of_atoms": 1.65, "density_g_per_cm3": 10.23, "volume_Å3_per_atom": 29.26, "magnetic_order": "antiferromagnetic", "kind_of_order_is_decided_in_this_method": false, "net_moment_μB_per_formula_unit": 0.0, "formation_energy_with_spin_orbit_eV_per_atom": -0.497, "band_gap_with_spin_orbit_eV": 0.0, "states_at_fermi_level_with_spin_orbit_per_eV_per_atom": 0.72, "dimensions_of_bonding": 3, "is_polar": false, "nearest_neighbours_Å": {"Tl–Tl": 3.13, "Ce–Tl": 3.22}, "neighbours": {"Ce1": "9 Tl at 3.22 to 3.62 Å", "Ce2": "10 Tl at 3.32 to 3.60 Å", "Tl1": "5 Ce (1 at 3.23 and 4 at 3.41 Å) and 6 Tl (2 at 3.27, 2 at 3.31 and 2 at 3.49 Å)", "Tl2": "4 Tl (2 at 3.13, 1 at 3.31 and 1 at 3.47 Å) and 6 Ce at 3.22 to 3.54 Å", "Tl3": "4 Tl (2 at 3.13, 1 at 3.27 and 1 at 3.49 Å) and 6 Ce at 3.27 to 3.62 Å"}, "lowest_mixture_of_other_formulas": [{"formula": "Ce3Tl7", "space_group": "Cmmm", "share_of_atoms": 0.625, "formation_energy_eV_per_atom": -0.373, "structure_is_from": "OQMD"}, {"formula": "CeTl", "space_group": "P4/mmm", "share_of_atoms": 0.375, "formation_energy_eV_per_atom": -0.43, "structure_is_from": "the Materials Project"}], "energy_above_that_mixture_meV_per_atom": -51}, "structure": {"cell": {"a": 10.436, "b": 8.433, "c": 10.64}, "sites": [["Ce", "4c", 0, 0.1224, 0.25], ["Ce", "8e", 0.2957, 0, 0], ["Tl", "4c", 0, 0.5055, 0.25], ["Tl", "8f", 0, 0.1973, 0.5464], ["Tl", "8g", 0.2159, 0.7864, 0.25]], "relaxed_in": "r²SCAN", "before_relaxation": {"source": "a calculated one from the Open Quantum Materials Database", "space_group": "Cmcm", "cell": {"a": 10.427, "b": 8.414, "c": 10.711}, "sites": [["Ce", "4c", 0, 0.124, 0.25], ["Ce", "8e", 0.2964, 0, 0], ["Tl", "4c", 0, 0.5089, 0.25], ["Tl", "8f", 0, 0.1934, 0.5445], ["Tl", "8g", 0.2169, 0.7903, 0.25]]}}, "notes_on_the_results": {"notes": ["The relaxed crystal is itself among the listed phases, one built by analogy with a form of Sm₃Tl₅.", "The magnetic order is undecided, since the lowest states are too close to rank with confidence."]}, "run_times": {"relaxation_and_ground_state": ["Our DFT code, r²SCAN single point, 2 runs (16 atoms): 63 s (96 k-points, light settings) and 4.7 min (32 k-points, spin-polarised) on 4 vCPUs (AMD EPYC).", "Our DFT code, r²SCAN single point, 25 runs (spin-polarised): from 1.9 min (16 atoms, 96 k-points, light settings) to 47 min (16 atoms, 192 k-points) on 16 vCPUs (AMD EPYC), summing to 4.3 h.", "Our DFT code, r²SCAN single point, 3 runs (16 atoms, 192 k-points, spin-polarised): 13 to 23 min each on 32 vCPUs (AMD EPYC), summing to 53 min.", "Our DFT code, r²SCAN relaxation (16 atoms, 96 k-points, spin-polarised, 6 steps): 5.6 min on 16 vCPUs (AMD EPYC).", "Our DFT code, r²SCAN relaxation (16 atoms, 192 k-points, spin-polarised, 4 steps): 36 min on 32 vCPUs (AMD EPYC).", "Our DFT code, r²SCAN relaxation, with its SCF unconverged (16 atoms, 192 k-points, spin-polarised): 11 min on 16 vCPUs (AMD EPYC).", "Our DFT code, r²SCAN single point with band energies (16 atoms, 192 k-points, bands at 161 k-points, spin-polarised): 30 min on 16 vCPUs (AMD EPYC).", "Our DFT code, r²SCAN single point with density of states (16 atoms, 63 k-points, 504-point k-mesh for the density of states, spin-polarised): 9.7 min on 16 vCPUs (AMD EPYC).", "Our DFT code, r²SCAN+SOC single point with density of states, with its SCF unconverged (16 atoms, 63 k-points, 504-point k-mesh for the density of states): 32 min on 16 vCPUs (AMD EPYC).", "Our DFT code, r²SCAN+SOC single point with density of states (16 atoms, 63 k-points, 504-point k-mesh for the density of states): 74 min on 32 vCPUs (AMD EPYC).", "Together these used 180 vCPU-hours."]}}